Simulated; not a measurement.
{"formula": "SrCaMg2F8", "space_group": "I-4", "property": "effective masses", "method": {"name": "r²SCAN without spin–orbit coupling or phonons, as the bare bands' conductivity masses, averaged over each edge's carriers at 300 K", "program": "The DFT code and BoltzTraP2 26.3.1", "known_error": "We have no test on bands as narrow as its holes', whose masses depend strongly on the functional, and whose real carriers often hop as small polarons, while in our tests the electrons' masses of 12 semiconductors were 8% off HSE06's."}, "notes": ["A carrier's mass is the harmonic mean over directions.", "The distance to the next band is the least at one k-point, among the states within 0.1 eV of the edge.", "Coordinates of k are in the reciprocal axes of the conventional cell.", "The remaining notes are on the crystal's structure and ground state.", "The gap of a halide in r²SCAN is typically 25 to 35% too narrow, by our tests."], "values": {"electron_mass_mₑ": 0.55, "electron_masses_by_direction_mₑ": {"in the ab plane": 0.55, "along c": 0.56}, "electron_density_of_states_mass_mₑ": 0.55, "effective_density_of_conduction_states_at_300_K_per_cm3": 1e+19, "conduction_bottom_at": "Γ", "distance_to_the_next_conduction_band_eV": 2.13, "hole_mass_mₑ": 11, "hole_masses_by_direction_mₑ": {"in the ab plane": 12, "along c": 10}, "hole_density_of_states_mass_mₑ": 23, "effective_density_of_valence_states_at_300_K_per_cm3": 2.8e+21, "valence_top_at": "zone-boundary point k = (0, 0, 1)", "distance_to_the_next_valence_band_eV": 0.0}, "structure": {"cell": {"a": 5.33, "c": 11.206}, "sites": [["Sr", "2a", 0, 0, 0], ["Ca", "2c", 0, 0.5, 0.25], ["Mg", "2b", 0, 0, 0.5], ["Mg", "2d", 0, 0.5, 0.75], ["F", "8g", 0.165, 0.252, 0.4089], ["F", "8g", 0.1827, 0.749, 0.8346]], "relaxed_in": "r²SCAN", "starting_structure": "a calculated one from the Alexandria database"}, "ground_state": {"method": "r²SCAN", "program": "dft", "energy_above_hull_meV_per_atom": 67, "magnetic_order": "none"}, "notes_on_the_results": {"notes": ["Two bands meet at the valence top, to within 5 meV."]}, "run_times": {"this_property": ["r²SCAN single point with band energies, 2 runs (12 atoms, 75 k-points): 19 s (bands at 67 k-points) and 23 s (bands at 75 k-points) on 4 vCPUs (AMD EPYC).", "r²SCAN single point with band energies, 3 runs (12 atoms, 75 k-points): from 13 s (bands at 320 k-points) to 22 s (bands at 298 k-points) on 16 vCPUs (AMD EPYC), summing to 54 s.", "BoltzTraP2, band interpolation and Boltzmann transport (12 atoms, 9 bands, 400 irreducible k-points): 10 s on 4 vCPUs (AMD EPYC).", "Together these used 18 vCPU-minutes."]}}